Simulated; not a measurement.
{"formula": "La6RuRh2Pt", "space_group": "R3", "property": "Mössbauer parameters", "of": {"nucleus": "99Ru"}, "method": {"name": "r²SCAN", "program": "dft", "known_error": "In our tests its isomer shifts missed 11 measured ones by 0.06 mm/s on average, of a range of 1.9."}, "notes": ["The parameters are for atoms at rest. Velocities are for the γ ray of 89.4 keV. The coupling is eQVzz, for the excited level's tabulated quadrupole moment Q of +231 mb (Stone, IAEA, INDC(NDS)-0833, 2021).", "The isomer shift is against Ru metal, from the density at the nucleus by a straight line that is fitted to the measured shifts of 11 sites. Four of those are complex ions, which we calculated in salts of our own choice. We haven't compared this nucleus's calculated couplings with measured ones.", "Spin–orbit coupling is left out, which can move the gradients at and beside Pt. In our tests it moved some heavy elements' by next to nothing, and Bi's in Bi₂Se₃ by over half."], "structure": {"cell": {"a": 7.202, "c": 19.869}, "sites": [["La", "9b", 0.002, 0.6614, 0], ["La", "9b", 0.0094, 0.3364, 0.1629], ["Ru", "3a", 0, 0, 0.4111], ["Rh", "3a", 0, 0, 0.2501], ["Rh", "3a", 0, 0, 0.7526], ["Pt", "3a", 0, 0, 0.9129]], "relaxed_in": "r²SCAN", "starting_structure": "a calculated one from the Alexandria database"}, "values": {"sites": {"Ru": {"isomer_shift_mm_per_s": 0.26, "quadrupole_coupling_mm_per_s": -0.36, "Vzz_1e21_V_per_m2": -4.65, "asymmetry": 0, "Vzz_axis": "along c"}}}, "ground_state": {"method": "r²SCAN", "program": "dft", "energy_above_hull_meV_per_atom": 44, "magnetic_order": "none"}, "notes_on_the_results": {"notes": ["By Löwdin's projections, Ru's d orbitals hold 7.58 electrons, and dxy + dx²−y² − (dxz + dyz)/2 − dz² is +0.04, with z along the axis of Vzz. These counts move charge from anions to cations, so they compare only between sites with like neighbours, and to about 0.03 electron. A positive imbalance makes Vzz more positive, but uneven p orbitals, which aren't counted, often outweigh it."]}, "run_times": {"this_property": ["r²SCAN single point with electric field gradients, 2 runs (10 atoms): 44 s (9×9×9 k-mesh) and 64 s (12×12×12 k-mesh) on 16 vCPUs (AMD EPYC).", "r²SCAN single point (10 atoms, 7×7×7 k-mesh): 22 s on 16 vCPUs (AMD EPYC).", "Together these used 35 vCPU-minutes."]}}